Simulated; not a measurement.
{"formula": "EuSn(AsO4)2", "space_group": "C2/m", "property": "relaxed structure and formation energy", "method": {"name": "r²SCAN", "program": "dft", "known_error": "On oxides and halides in our tests, it missed measured formation enthalpies by 0.07 eV per atom and volumes by 1% on average. Its competing phases and elements may have used any of our builds. Put on one zero, their energies agreed within 0.13 meV per atom in nine of ten, but about one magnetic run in fifty ended in another state."}, "notes": ["A learned potential took the relaxation's first steps, and DFT finished it. No distortion of lower symmetry was looked for, except any that an order of spins or orbitals brings, so the crystal may be unstable against one.", "The values with spin–orbit coupling rest on a further run, with no atom moved and the spins started along c. All the others leave it out.", "The hull is built from a list of measured and predicted phases of these elements, in the same method. Most of those were relaxed by a learned potential and then loosely by DFT, which in a few left the potential's cell as it was.", "A label such as O1 counts that element's sites, in the structure's order.", "Through its 6 O, Eu shares edges with 2 Sn, and corners with 6 As. Through its 6 O, Sn shares edges with 2 Eu, and corners with 6 As. Through its 4 O, As shares corners with 3 Eu and 3 Sn.", "Our list of phases has no other structure of this formula, so none was compared.", "r²SCAN can make the volume of a compound of divalent Eu 5% too small.", "Going by its formulas, the lowest mixture of competing phases holds more trivalent Eu than the crystal does. r²SCAN binds that ion too weakly, and so puts the crystal too low against that mixture, by up to about 50 meV per atom.", "r²SCAN can choose the wrong magnetic order in a metal."], "caution": "Some of these results are doubtful; see the notes after them.", "structure": {"cell": {"a": 8.166, "b": 5.553, "c": 7.543, "beta": 93.04}, "sites": [["Eu", "2a", 0, 0, 0], ["Sn", "2c", 0, 0, 0.5], ["As", "4i", 0.3706, 0, 0.7212], ["O", "4i", 0.2469, 0, 0.5351], ["O", "4i", 0.2949, 0, 0.9207], ["O", "8j", 0.0107, 0.2459, 0.2916]], "relaxed_in": "r²SCAN", "before_relaxation": {"source": "a calculated one, made by putting other elements into a structure from the Materials Project or the Crystallography Open Database and relaxing it with the learned potential PET-OMat", "space_group": "C2/m", "cell": {"a": 8.396, "b": 5.639, "c": 7.578, "beta": 91.64}, "sites": [["Eu", "2a", 0, 0, 0], ["Sn", "2c", 0, 0, 0.5], ["As", "4i", 0.3624, 0, 0.7219], ["O", "4i", 0.2433, 0, 0.5337], ["O", "4i", 0.2831, 0, 0.924], ["O", "8j", 0.0178, 0.2454, 0.2887]]}}, "values": {"formation_energy_eV_per_atom": -1.877, "energy_above_hull_meV_per_atom": 59, "cohesive_energy_eV_per_atom": 4.7, "band_gap_eV": 0.0, "states_at_fermi_level_per_eV_per_atom": null, "unenhanced_sommerfeld_coefficient_mJ_per_K2_per_mol_of_atoms": null, "density_g_per_cm3": 5.33, "volume_Å3_per_atom": 14.23, "magnetic_order": "antiferromagnetic", "kind_of_order_is_decided_in_this_method": false, "net_moment_μB_per_formula_unit": 0.0, "formation_energy_with_spin_orbit_eV_per_atom": -1.875, "band_gap_with_spin_orbit_eV": 0.0, "states_at_fermi_level_with_spin_orbit_per_eV_per_atom": null, "dimensions_of_bonding": 3, "is_polar": false, "nearest_neighbours_Å": {"As–O": 1.66, "Sn–O": 2.02, "Eu–O": 2.51}, "neighbours": {"Eu": "6 O (2 at 2.51 and 4 at 2.59 Å) [4 more O at 3.28 Å]", "Sn": "6 O (2 at 2.02 and 4 at 2.09 Å) [SnO₆ octahedron, angles 82 to 98°]", "As": "4 O (1 at 1.66, 1 at 1.69 and 2 at 1.72 Å) [AsO₄ tetrahedron, angles 106 to 121°]", "O1": "1 As at 1.69 Å and 1 Sn at 2.02 Å (As–O–Sn 131°)", "O2": "1 As at 1.66 Å and 1 Eu at 2.51 Å", "O3": "1 As at 1.72 Å, 1 Sn at 2.09 Å (As–O–Sn 129°) and 1 Eu at 2.59 Å"}, "shortest_distances_of_other_pairs_Å": {"Eu–Sn": 3.77}, "lowest_mixture_of_other_formulas": [{"formula": "EuAsO4", "space_group": "I4_1/a", "share_of_atoms": 0.5, "formation_energy_eV_per_atom": -2.302, "structure_is_by_analogy": true}, {"formula": "SnAs2O7", "space_group": "P2_1/c", "share_of_atoms": 0.208, "formation_energy_eV_per_atom": -1.457, "structure_is_by_analogy": true}, {"formula": "SnO2", "space_group": "P4_2/mnm", "share_of_atoms": 0.188, "formation_energy_eV_per_atom": -1.869, "structure_is_from": "the Materials Project"}, {"formula": "As2O3", "space_group": "P2_1/c", "share_of_atoms": 0.104, "formation_energy_eV_per_atom": -1.265, "structure_is_from": "the Materials Project"}], "energy_above_that_mixture_meV_per_atom": 59}, "notes_on_the_results": {"notes": ["The formation energy is relative to distorted bcc Eu (antiferromagnetic in r²SCAN), grey Sn, black As (not its usual form) and O₂ molecules.", "The EuAsO₄ in the mixture lies 9 meV per atom below a measured form, which is in space group I4_1/amd (COD 8103016).", "The magnetic order is undecided, since the lowest states are too close to rank with confidence.", "Any gap is under 0.05 eV, as the valence and conduction bands touch or nearly do. r²SCAN puts europium's filled 4f states too high, which often closes a gap. In that functional the crystal's electrons nearly fill whole bands, so the real one may well be a semiconductor.", "No value is given for the states at the Fermi level or the Sommerfeld coefficient, since the states vary too steeply with energy there for an average to describe them."]}, "run_times": {"relaxation_and_ground_state": ["The learned potential PET-OMat, first guess at the structure, which DFT may not use (12 atoms): 11 s on 4 vCPUs (AMD EPYC).", "r²SCAN single point (12 atoms, 48 k-points, spin-polarised): 30 s on 4 vCPUs (Intel Xeon).", "r²SCAN single point, 3 runs (24 atoms, spin-polarised): from 7 s (54 k-points, light settings) to 89 s (288 k-points) on 16 vCPUs, summing to 2.0 min.", "r²SCAN relaxation (12 atoms, 240 k-points, spin-polarised, 8 steps): 66 s on 16 vCPUs (AMD EPYC).", "r²SCAN single point, 5 runs (spin-polarised): from 23 s (24 atoms, 54 k-points, light settings) to 1.8 min (12 atoms, 576 k-points) on 16 vCPUs, summing to 3.6 min.", "r²SCAN single point, 4 runs (12 atoms, spin-polarised, light settings): from 68 s (108 k-points) to 98 s (120 k-points) on 4 vCPUs (Intel Xeon), summing to 5.7 min.", "r²SCAN single point with band energies (24 atoms, 288 k-points, bands at 346 k-points, spin-polarised): 91 s on 16 vCPUs (AMD EPYC).", "r²SCAN single point with density of states (24 atoms, 64 k-points, 512-point k-mesh for the density of states, spin-polarised): 24 s on 16 vCPUs (AMD EPYC).", "r²SCAN+SOC single point with density of states (24 atoms, 64 k-points, 512-point k-mesh for the density of states): 4.0 min on 16 vCPUs (Intel Xeon).", "Together these used 3.8 vCPU-hours."]}}